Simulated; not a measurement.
{"formula": "Y3ScSb4", "space_group": "P2/c", "property": "orbital make-up of the electronic states", "method": {"name": "r²SCAN+rVV10, with Löwdin's projections of the states", "program": "our DFT code", "known_error": "In our tests on 61 crystals, our DFT code and VASP agreed within 0.05 eV on a centre and 1 point on a share nine times in ten, but another choice of orbitals often changes a share by 10 to 60% of itself, and typically moves a centre by 0.1 eV, or by 0.3 for an early metal's d and 0.7 for a metal's p."}, "notes": ["Our DFT code projects the states on free atoms' orbitals, made orthogonal by Löwdin's method, and our own script averages over energy, so counts and shares are approximate.", "A shell's centre is the mean energy of the middle 80% of its filled states, over all its element's atoms, and its marks are the means around their 10% and 90% points. Its count includes its share of the bonds, so a formally empty shell has one too.", "Energies are from the Fermi level, and states are counted down to −17 eV. A shell may have gaps between its marks, so its centre is a mean and needn't be a level. Weight in a distant band can pull a mark far out, and the centre too.", "Densities of states are of both spins, and are converged to about 5%, except beside narrow peaks and in dips. Those at the Fermi level are averaged over about 0.1 eV, so beside a steep edge they take in its tail.", "The rest of the states lies in shells that aren't named, such as most elements' outer s, or in no orbital, as between the atoms. Most metals' empty p shells aren't projected on, so their neighbours' counts and shares take in part of that weight.", "The d shells of Y and Sc are wide enough to take in part of the neighbours' states, so their weight in the filled states and at the Fermi level can be too high.", "These states are calculated without spin–orbit coupling, which would split Sb 5p."], "values": {"filled_shells": {"Y 4d": {"electrons_per_atom": 2.0, "centre_eV": null, "lower_mark_eV": null, "upper_mark_eV": -1.1}, "Sc 3d": {"electrons_per_atom": 1.7, "centre_eV": -2.04, "lower_mark_eV": null, "upper_mark_eV": -1.0}, "Sb 5s": {"electrons_per_atom": 1.5, "centre_eV": -9.17, "lower_mark_eV": -9.8, "upper_mark_eV": -8.3}, "Sb 5p": {"electrons_per_atom": 3.9, "centre_eV": -2.32, "lower_mark_eV": -3.7, "upper_mark_eV": -1.2}}, "states_at_the_fermi_level_per_eV_per_atom": 0.12, "mean_states_per_eV_per_atom_in_ranges_from_the_fermi_level": {"−1.5 to 0 eV": 0.39, "−0.3 to 0 eV": 0.1, "0 to 0.3 eV": 0.13, "0 to 1.5 eV": 0.35}, "shares_at_the_fermi_level_percent": {"Y 4d": 47, "Sb 5p": 34, "Sc 3d": 16, "the rest": 3}, "states_at_the_fermi_level_per_eV_per_atom_of_its_element": {"Y 4d": 0.15, "Sc 3d": 0.15, "Sb 5s": 0.0, "Sb 5p": 0.083}}, "structure": {"cell": {"a": 7.479, "b": 8.636, "c": 7.482, "beta": 109.51}, "sites": [["Y", "2e", 0, 0.1244, 0.25], ["Y", "2e", 0, 0.626, 0.25], ["Y", "2f", 0.5, 0.3741, 0.25], ["Sc", "2f", 0.5, 0.8757, 0.25], ["Sb", "4g", 0.2545, 0.3698, 0.5053], ["Sb", "4g", 0.2603, 0.1195, 0.9996]], "relaxed_in": "r²SCAN+rVV10", "starting_structure": "a calculated one from the Alexandria database"}, "ground_state": {"method": "r²SCAN+rVV10", "program": "our DFT code", "energy_above_hull_meV_per_atom": 14, "magnetic_order": "none"}, "notes_on_the_results": {"notes": ["Part of Y 4d lies far down, among the s bands, which pull its lower mark down to −7.8 eV, and can pull its centre too, which comes out at −2.62 eV, so neither is given as a value.", "Part of Sc 3d lies far down, among the s bands, which pull its lower mark down to −5.8 eV, so that isn't given as a value.", "Within 1.5 eV of the Fermi level the density of states, per eV and atom and averaged over about 0.1 eV, is highest (1.03) at the lower end of that range. Within 1.5 eV of the Fermi level it is lowest (0.10) at −0.10 eV."]}, "run_times": {"this_property": ["Our DFT code, r²SCAN+rVV10 single point with density of states (16 atoms, 100 k-points, 800-point k-mesh for the density of states): 56 s on 16 vCPUs (AMD EPYC)."]}}